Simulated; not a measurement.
{"formula": "Ga7AlAs8", "space_group": "F-43m", "property": "surface energy and band edges", "of": {"face": "(1 1 0)", "terminations": ["Ga4As4, with Ga3AlAs4 at 2.00 Å beneath it as cut", "Ga3AlAs4, with Ga4As4 at 2.00 Å beneath it as cut"]}, "method": {"name": "r²SCAN on a slab, with HSE06 for the band edges that are marked so", "program": "dft", "known_error": "In our tests on ten faces, ionisation energies were on average 0.4 eV off in HSE06 and 0.8 in r²SCAN, and up to 1.1 and 1.7 too low (MgO), and seven faces' affinities 0.3 and 0.4 eV off on average, and up to 0.9 and 1.2; the surface energy is untested."}, "notes": ["The cut breaks 7.7 Ga–As (2.45 to 2.46 Å) and 1.1 Al–As (2.45 Å) bonds per nm², for the two new faces together.", "The slab's two sides differ, so its energy and stress are their means, and any pair of numbers is in the order of the terminations.", "The slab is bare and stoichiometric. A learned potential (PET-OMat) chose its cut and starting positions, from which r²SCAN relaxed it, with its middle held. A reconstruction may have been missed."], "structure": {"cell": {"a": 11.337}, "sites": [["Ga", "4a", 0, 0, 0], ["Ga", "24g", 0.0002, 0.25, 0.25], ["Al", "4b", 0.5, 0.5, 0.5], ["As", "16e", 0.3751, 0.3751, 0.3751], ["As", "16e", 0.875, 0.875, 0.875]], "relaxed_in": "r²SCAN", "starting_structure": "an ordered model of a disordered alloy, made by putting other elements into a structure from the Materials Project or the Crystallography Open Database and relaxing it with the learned potential PET-OMat", "slab": {"atoms": 80, "thickness_A": 20.0, "surface_cell": {"a": 8.02, "b": 11.34, "gamma": 90.0}}}, "values": {"mean_surface_energy_J_per_m2": 0.74, "ionisation_energy_eV": [5.2, 5.17], "electron_affinity_eV": [4.12, 4.09], "ionisation_energy_hse06_eV": [5.37, 5.35], "electron_affinity_hse06_eV": [3.9, 3.89], "mean_tensile_surface_stress_averaged_over_directions_N_per_m": 0.5, "outer_atoms_move_out_from_slab_middle_A": [{"As": 0.22, "Ga": -0.45}, {"As": 0.22, "Ga": -0.44, "Al": -0.45}]}, "ground_state": {"method": "r²SCAN", "program": "dft", "energy_above_hull_meV_per_atom": 1, "magnetic_order": "none"}, "notes_on_the_results": {"notes": ["The remaining notes are on the crystal's structure and ground state.", "At its size, the gap in r²SCAN is typically 20 to 40% too narrow, by our tests, and can be under half the real one."]}, "run_times": {"this_property": ["The learned potential PET-OMat, first guess at the structure, which DFT may not use (16 atoms): 8 s on 4 vCPUs (AMD EPYC).", "The learned potential PET-OMat, screening and relaxations of candidate slabs, 4 runs (at most 128 atoms): from 45 s (1 face) to 3.4 min (7 faces) on 16 vCPUs (AMD EPYC), summing to 7.0 min.", "r²SCAN single point, 15 runs: from 17 s (48 atoms, 9 k-points, cell with vacuum) to 9.6 min (80 atoms, 28 k-points, cell with vacuum) on 16 vCPUs, summing to 34 min.", "r²SCAN single point, 8 runs: from 19 s (16 atoms, 36 k-points) to 2.9 min (16 atoms, 490 k-points) on 4 vCPUs (AMD EPYC), summing to 6.8 min.", "r²SCAN relaxation in a fixed cell, 4 runs (4 k-points, cell with vacuum): from 16 s (32 atoms, 5 steps) to 69 s (80 atoms, 4 steps) on 16 vCPUs (AMD EPYC), summing to 2.4 min.", "r²SCAN single point with band energies, 2 runs (cell with vacuum): 29 s (48 atoms, 9 k-points, bands at 11 k-points) and 2.6 min (80 atoms, 6 k-points, bands at 14 k-points) on 16 vCPUs (AMD EPYC).", "r²SCAN single point with band energies, 2 runs (16 atoms, bands at 1 k-point): 10 s (3×3×3 k-mesh) and 14 s (4×4×4 k-mesh) on 4 vCPUs (AMD EPYC).", "HSE06 single point (16 atoms, 4×4×4 k-mesh): 37 s on 16 vCPUs (AMD EPYC).", "HSE06 single point, 2 runs (4 k-points, cell with vacuum): 7.6 min (32 atoms) and 37 min (48 atoms) on 16 vCPUs (AMD EPYC).", "Together these used 25 vCPU-hours.", "These runs were for 6 cuts of its faces together."]}}